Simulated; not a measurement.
{"formula": "TbB4", "space_group": "P4/mbm", "property": "relaxed structure and ground state", "method": {"name": "r²SCAN+D3", "program": "our DFT code", "in_general": "The crystal is relaxed with density functional theory in our DFT code, a plane-wave PAW code, using r²SCAN+D3, with spin. That is r²SCAN, a meta-GGA functional, with the D3(BJ) correction for dispersion forces. DFT starts from a learned potential's guess (PET-MAD or PET-OMat) where that lies near the starting structure, and from the starting structure too where the guess goes far. A few collinear magnetic orders are tried wherever a moment survives, and the relaxation keeps the starting symmetry unless such an order lowers it. All this is at 0 K, for perfectly ordered crystals, without zero-point energy, spin–orbit coupling or a Hubbard U. D3 adds an attraction between pairs of atoms, whose strength goes by their elements and their numbers of neighbours. It is used with Becke–Johnson damping and without its three-body term. D4 has one, but its pair terms differ too, since they depend on charges and have other fitted numbers. In the binding between layers, chains or molecules, that difference outweighed the triples in about half of 38 crystals that we compared. For some elements the pairs' strength can change abruptly with the number of neighbours, which put steps of up to 75 meV per atom in the energies of their measured crystals as we scaled the cells. Such steps turned up with Cr, Mn, Fe, Co, Ni, Ge, Mo, Tc, Ru, Pd, In, Sn, W, Re, Tl and Pb, though seldom with some of them.", "caveats": ["Holding 4f in the core leaves false steps in formation energy. Beyond La's own error against measurement, our sesquioxides in plain r²SCAN are bound too weakly by 0.4 eV for each Pr, 0.25 for Nd and 0.1 for Sm, and too strongly by up to 0.1 for Tb to Er and 0.2 for Tm.", "The steps are smaller in alloys. The energy above competing phases mostly cancels these steps. A frozen 4f shell overstates the lanthanides' contraction. In our r²SCAN tests against measured cells, insulators' volumes were typically 2% too large with Pr or Nd and 1 to 2% too small with Dy to Tm, against 0.5% too large with Y, La or Lu.", "Our PAW files hold the 4f electrons of Tb in the core, as those of a trivalent ion, so its 4f moments and levels are left out unless a method treats that shell by name."]}, "notes": ["Tb is calculated as trivalent, with its 4f electrons held in the core, so their moment and levels are left out. Its PAW file is pslibrary's, regenerated by Quantum ESPRESSO 7.5's atomic code with an added f projector that was set by agreement with VASP.", "Holding 4f in the core leaves false steps in formation energy. Beyond La's own error against measurement, our sesquioxides in plain r²SCAN are bound too weakly by 0.4 eV for each Pr, 0.25 for Nd and 0.1 for Sm, and too strongly by up to 0.1 for Tb to Er and 0.2 for Tm. Gd's and Lu's, with 4f in the valence, are 0.15 and 0.2 too weak on that scale. The steps are smaller in alloys. The energy above competing phases mostly cancels these steps. A frozen 4f shell overstates the lanthanides' contraction. In our r²SCAN tests against measured cells, insulators' volumes were typically 2% too large with Pr or Nd and 1 to 2% too small with Dy to Tm, against 0.5% too large with Y, La or Lu."], "values": {"volume_Å3_per_atom": 10.06, "density_g_per_cm3": 6.67, "band_gap_eV": 0.0, "magnetic_order_without_4f_moments": "none"}, "structure": {"cell": {"a": 7.085, "c": 4.008}, "sites": [["Tb", "4g", 0.1821, 0.6821, 0], ["B", "4e", 0, 0, 0.2033], ["B", "4h", 0.4127, 0.9127, 0.5], ["B", "8j", 0.0387, 0.1757, 0.5]], "relaxed_in": "r²SCAN+D3", "starting_structure": "a measured one from the Crystallography Open Database", "before_relaxation": {"space_group": "P4/mbm", "cell": {"a": 7.12, "c": 4.031}, "sites": [["Tb", "4g", 0.183, 0.683, 0], ["B", "4e", 0, 0, 0.207], ["B", "4h", 0.418, 0.918, 0.5], ["B", "8j", 0.044, 0.176, 0.5]]}}, "measured": ["Measured at an unlisted temperature: a = 7.120 Å and c = 4.031 Å (Elf et al., Solid State Communications, 1981; COD 1511519). The relaxed volume is 1.6% smaller. In the measured cell, the relaxed fractional coordinates put every atom within 0.06 Å of its measured place."], "notes_on_the_results": {"notes": ["Relaxed TbB₄: space group P4/mbm, 20 atoms in the primitive cell, 10.06 Å³ per atom, 6.67 g/cm³", "Neighbours: Tb has 18 B at 2.72 to 3.06 Å and 5 Tb (1 at 3.65 and 4 at 3.67 Å). B1 has 5 B (1 at 1.63 and 4 at 1.74 Å) and 4 Tb at 2.72 Å. B2 has 3 B (2 at 1.71 and 1 at 1.75 Å) and 6 Tb (4 at 2.85 and 2 at 3.06 Å). B3 has 5 B (1 at 1.71, 2 at 1.74 and 2 at 1.80 Å) and 4 Tb (2 at 2.73 and 2 at 2.82 Å).", "Formation energy: −0.695 eV per atom, from hcp Tb (space group P6_3/mmc) and α-rhombohedral B (space group R-3m).", "Magnetism: no moments survive from a start with parallel spins. Tb's 4f moment is left out, since its 4f electrons are held in the core.", "Band gap (r²SCAN+D3): none, so it is a metal. Its electrons could fill whole bands, but these overlap the next by at least 0.86 eV. The density of states at the Fermi level, averaged over about 0.1 eV, is 0.09 per eV per atom."]}, "run_times": {"this_calculation": ["Our DFT code, r²SCAN+D3 single point, 3 runs (20 atoms): from 12 s (160 k-points, light settings) to 34 s (48 k-points, spin-polarised) on 4 vCPUs (Intel Xeon), summing to 64 s.", "Our DFT code, r²SCAN+D3 single point (20 atoms, 432 k-points): 15 s on 16 vCPUs (Intel Xeon).", "Our DFT code, r²SCAN+D3 relaxation (20 atoms, 180 k-points, 5 steps): 5 s on 16 vCPUs (AMD EPYC).", "Our DFT code, r²SCAN+D3 single point with band energies (20 atoms, 216 k-points, bands at 115 k-points): 17 s on 16 vCPUs (Intel Xeon).", "s-dftd3, D3 dispersion energies at several volumes (20 atoms): 1 s on 4 vCPUs (AMD EPYC).", "Together these used 14 vCPU-minutes."]}}